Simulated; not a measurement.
{"formula": "Ti2O3", "space_group": "C2/m", "property": "electric field gradients and quadrupole couplings", "method": {"name": "r²SCAN+U (U = 1.4 eV on Ti)", "program": "dft", "known_error": "In our tests on 74 crystals, none a known magnet or with a U, 83 quadrupole couplings lay typically 10% from the measured ones, but small ones can be far off, and in four salts with nearly degenerate d orbitals Fe's Mössbauer splittings were mostly 1.6 to 3 times too large."}, "notes": ["The gradients are for atoms at rest. Vzz is the tensor's principal value of largest size. A coupling is the size of eQVzz/h, for the isotope's tabulated quadrupole moment Q (Stone, IAEA, INDC(NDS)-0833, 2021). A site's number counts its element's sites in the structure's order.", "The gradients are those of the magnetic state, whose order, uneven filling of the orbitals or slight distortion can give a site a gradient or an asymmetry that the structure's symmetry forbids. Where it makes a site's atoms differ, the largest is given. An NQR line leaves out the hyperfine field of that order, which would split it.", "The remaining notes are on the crystal's structure and ground state.", "r²SCAN+U can choose the wrong magnetic order, or give one to a crystal that really has none.", "A U can give moments to a compound with one d electron that really has none, as it does the metal SrVO₃, and VO₂, whose ions really pair.", "With a U, an order of the d orbitals can distort a crystal far more than it really does."], "caution": "Some of these results are doubtful; see the notes after them.", "values": {"sites": {"Ti1": {"Vzz_1e21_V_per_m2": 4.83, "asymmetry": 0.92, "Vzz_axis": "at 18° to its shortest bond (to O)", "isotope": "49Ti", "quadrupole_coupling_size_MHz": 28.8, "highest_NQR_line_MHz": 5.61}, "Ti2": {"Vzz_1e21_V_per_m2": -2.9, "asymmetry": 0.76, "Vzz_axis": "at 76° to its shortest bond (to O)", "isotope": "49Ti", "quadrupole_coupling_size_MHz": 17.3, "highest_NQR_line_MHz": 3.49}, "Ti3": {"Vzz_1e21_V_per_m2": 11.2, "asymmetry": 0.11, "Vzz_axis": "along c", "isotope": "49Ti", "quadrupole_coupling_size_MHz": 66.7, "highest_NQR_line_MHz": 14.3}, "O1": {"Vzz_1e21_V_per_m2": 1.57, "asymmetry": 0.38, "isotope": "17O", "quadrupole_coupling_size_MHz": 0.969, "highest_NQR_line_MHz": 0.283}, "O2": {"Vzz_1e21_V_per_m2": -1.06, "asymmetry": 0.32, "isotope": "17O", "quadrupole_coupling_size_MHz": 0.654, "highest_NQR_line_MHz": 0.192}, "O3": {"Vzz_1e21_V_per_m2": -2.81, "asymmetry": 0.44, "isotope": "17O", "quadrupole_coupling_size_MHz": 1.74, "highest_NQR_line_MHz": 0.505}}}, "structure": {"cell": {"a": 9.679, "b": 2.907, "c": 6.994, "beta": 92.84}, "sites": [["Ti", "2a", 0, 0, 0], ["Ti", "2c", 0, 0, 0.5], ["Ti", "4i", 0.2467, 0, 0.2656], ["O", "4i", 0.1018, 0, 0.7546], ["O", "4i", 0.3548, 0, 0.5506], ["O", "4i", 0.3587, 0, 0.9141]], "relaxed_in": "r²SCAN+U (U = 1.4 eV on Ti)", "starting_structure": "a calculated one from the Open Quantum Materials Database"}, "ground_state": {"method": "r²SCAN+U", "program": "dft", "energy_above_hull_meV_per_atom": 57, "magnetic_order": "antiferromagnetic"}, "notes_on_the_results": {"notes": ["Where the asymmetry is near 1, Vzz's sign and axis say little.", "The remaining notes are on the crystal's structure and ground state.", "The crystal's relaxation began in space group Fdd2 with 10 atoms in the primitive cell, and didn't keep that symmetry.", "The crystal lies 57 meV per atom above another structure of this formula, one from OQMD in space group Immm.", "Another structure of this formula, one from the Materials Project in space group C2/c, lies 45 meV per atom below the crystal.", "The electrons with a U may settle in several states, and this is the lowest that a search found in this cell."]}, "run_times": {"this_property": ["r²SCAN+U single point with electric field gradients (20 atoms, 210 k-points, spin-polarised): 54 s on 16 vCPUs (Intel Xeon)."]}}